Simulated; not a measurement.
{"formula": "Y2ZnO4", "space_group": "C2/m", "property": "large polarons", "method": {"name": "r²SCAN, by Fröhlich's model and Feynman's solution of it, from the band masses, the Born charges and the vibrations at Γ", "program": "dft", "known_error": "In our tests on six simple semiconductors and halides, the electrons' coupling lay within 20% of the value that follows from measurements in five (listed by Devreese, arXiv:cond-mat/0004497) and was half of it in CuCl (whose measured phonon we took from memory), and holes, edges of d or f bands and compounds of Pb, Bi or Po weren't tested."}, "notes": ["Masses are in electron masses, at the polar phonons' energy from each band edge, and α is the Fröhlich coupling. The model leaves out short-range forces, which can trap a carrier whatever its α.", "The remaining notes are on the crystal's structure and ground state.", "The gap in r²SCAN is typically 20 to 30% too narrow, by our tests."], "values": {"electron_frohlich_coupling": 2.38, "electron_polaron_binding_meV": 144, "electron_polaron_mass_m_e": 0.95, "hole_frohlich_coupling": 4.56, "hole_polaron_binding_meV": 286, "hole_polaron_mass_m_e": null, "mean_longitudinal_polar_phonon_meV": 59}, "structure": {"cell": {"a": 13.357, "b": 3.541, "c": 9.724, "beta": 121.08}, "sites": [["Y", "4i", 0.1132, 0, 0.4517], ["Y", "4i", 0.3433, 0, 0.1874], ["Zn", "4i", 0.349, 0, 0.7898], ["O", "4i", 0.0809, 0, 0.6544], ["O", "4i", 0.2548, 0, 0.3677], ["O", "4i", 0.298, 0, 0.9326], ["O", "4i", 0.4546, 0, 0.7211]], "relaxed_in": "r²SCAN", "starting_structure": "a guess, made by putting other elements into another crystal's structure, and relaxing or resizing it with learned potentials"}, "ground_state": {"method": "r²SCAN", "program": "dft", "energy_above_hull_meV_per_atom": 63, "magnetic_order": "none"}, "notes_on_the_results": {"notes": ["ε∞ is 3.78 and ε₀ is 16.0, and 1/ε∞ − 1/ε₀, as a mean over directions, is 0.199. The longitudinal polar modes that screen most lie between 37 and 89 meV.", "Electrons, at Γ: the conductivity mass is 0.59, and α uses ⟨√m⟩² = 0.58. Summed over the polar modes, α is 2.38, and with a mean phonon of 59 meV the length √(ħ/2mω) is 10.6 Å. The polaron is bound by 144 meV, and its mass is 0.95.", "Holes, at Γ: the conductivity mass is 2.0, and α uses ⟨√m⟩² = 2.1. Summed over the polar modes, α is 4.56, and with a mean phonon of 59 meV the length √(ħ/2mω) is 5.5 Å. The polaron is bound by 286 meV, and its mass is 8.4. With the band's anisotropy, the coupling adds to the polaron's mass, to first order, as α = 5.58 would in a round band. By direction and band, the masses run from about 0.88 to 12 or more, so one mass stands for them only roughly. The polaron's mass counts as no value, since at so strong a coupling it rises steeply with any error in α, and the carrier may trap itself.", "Each band within 0.12 eV of an edge is calculated out to 0.4 Å⁻¹ from it, and interpolated smoothly between the calculated directions. The conductivity mass is from the carriers' mean squared speed in those bands, by Boltzmann's weights. Their kT is set to two fifths of the phonons' energy, so that a parabolic band's current would be carried at that energy.", "For the coupling and the range of masses, a band is taken as a parabola in each direction, which understates α and the polaron's mass where it flattens further out. Where it doesn't reach the phonons' energy, the parabola is fitted where it comes nearest to that, and is rough. In the coupling, a split-off band counts by its Boltzmann factor at 300 K, or is left out if it's over 0.04 eV away and flat in some direction. A polaron's mass is the conductivity mass times the factor that Feynman's whole solution gives for the ellipsoid that best fits its band."]}, "run_times": {"this_property": ["r²SCAN DFPT Γ-point phonons, permittivity and Born charges with their ground state (14 atoms, 54 k-points, further k-points of its own for the field's response): 34 s on 16 vCPUs (AMD EPYC).", "r²SCAN single point with band energies (14 atoms, 54 k-points, bands at 105 k-points): 10 s on 16 vCPUs (AMD EPYC).", "r²SCAN single point with band energies, 3 runs (14 atoms, 54 k-points): from 9 s (bands at 10 k-points) to 9 s (bands at 11 k-points) on 4 vCPUs (AMD EPYC), summing to 27 s.", "r²SCAN single point with band energies (14 atoms, 54 k-points, bands at 169 k-points): 24 s on 4 vCPUs (Intel Xeon).", "Together these used 15 vCPU-minutes."]}}